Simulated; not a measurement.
{"formula": "Li2HoSbS4", "space_group": "P2/m", "property": "effective masses", "method": {"name": "r²SCAN without spin–orbit coupling or phonons, as the bare bands' conductivity masses, averaged over each edge's carriers at 300 K", "program": "Our DFT code and BoltzTraP2 26.3.1", "known_error": "We have no test with 4f electrons in the core, and in our tests against HSE06 with spin–orbit coupling, r²SCAN's mean masses were 8% off for the electrons of 12 semiconductors and 13% off for the holes of nine, which were mostly too light."}, "notes": ["A carrier's mass is the harmonic mean over directions.", "The distance to the next band is the least at one k-point, among the states within 0.1 eV of the edge.", "Spin–orbit coupling on its heavy atoms can change the masses markedly.", "Real 4f levels, which are left out, can lie within the gap, and then take the place of a band edge.", "Coordinates of k are in the reciprocal axes of the conventional cell.", "The remaining notes are on the crystal's structure and ground state.", "Ho is calculated as trivalent, with its 4f electrons held in the core, so their moment and levels are left out. Its PAW file is pslibrary's, regenerated with an added f projector that was set by agreement with VASP.", "The gap in r²SCAN is typically 20 to 30% too narrow, by our tests.", "The ground state's values with spin–orbit coupling are our DFT code's without it, plus the changes that VASP finds in r²SCAN, since our DFT code can't add it with our PAW files that hold 4f electrons in the core."], "values": {"electron_mass_mₑ": 0.45, "electron_masses_by_direction_mₑ": {"along b": 0.22, "along c": 0.48, "normal to the bc plane": 10}, "electron_density_of_states_mass_mₑ": 1.3, "effective_density_of_conduction_states_at_300_K_per_cm3": 3.7e+19, "conduction_bottom_at": "zone-boundary point k = (0.5, 0, 0)", "distance_to_the_next_conduction_band_eV": 0.16, "hole_mass_mₑ": 0.38, "hole_masses_by_direction_mₑ": {"at 13° from c": 0.18, "at 13° from the normal to the bc plane": 0.71, "along b": 0.99}, "hole_density_of_states_mass_mₑ": 0.49, "effective_density_of_valence_states_at_300_K_per_cm3": 8.6e+18, "valence_top_at": "zone-boundary point k = (0, 0.5, 0)", "distance_to_the_next_valence_band_eV": 1.53}, "structure": {"cell": {"a": 6.583, "b": 3.88, "c": 6.777, "beta": 110.11}, "sites": [["Li", "1a", 0, 0, 0], ["Li", "1f", 0, 0.5, 0.5], ["Ho", "1e", 0.5, 0.5, 0], ["Sb", "1g", 0.5, 0, 0.5], ["S", "2m", 0.2512, 0, 0.7507], ["S", "2n", 0.2471, 0.5, 0.245]], "relaxed_in": "r²SCAN", "starting_structure": "a calculated one from the Alexandria database"}, "ground_state": {"method": "r²SCAN", "program": "our DFT code", "energy_above_hull_meV_per_atom": 30, "magnetic_order_without_4f_moments": "none"}, "run_times": {"this_property": ["Our DFT code, r²SCAN single point with band energies (8 atoms, 54 k-points, bands at 100 k-points): 11 s on 4 vCPUs (Intel Xeon).", "Our DFT code, r²SCAN single point with band energies, 4 runs (8 atoms, 54 k-points): from 6 s (bands at 284 k-points) to 10 s (bands at 320 k-points) on 16 vCPUs (Intel Xeon), summing to 30 s.", "BoltzTraP2, band interpolation and Boltzmann transport (8 atoms, 3 bands, 605 irreducible k-points): 8 s on 4 vCPUs (AMD EPYC).", "Together these used 9.3 vCPU-minutes."]}}